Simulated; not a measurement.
{"formula": "Be2Sn2As3P", "space_group": "C2", "property": "point defect", "of": {"defect": "Al on Sn's site"}, "method": {"name": "HSE06 supercell at one k-point, with the atoms held where r²SCAN left them after a search in PBEsol, and corrected for its size", "program": "VASP 6.6.1, with our DFT code for the band gap and the permittivities, and pydefect 0.10.1 for the correction"}, "notes": ["Charges from +1 to −1 were calculated, in a supercell of 48 atoms whose images lie 10.4 Å apart. There, at one mean-value k-point, away from Γ, VASP relaxed eight defect structures with PBEsol, and then, with r²SCAN, the best at each charge that the defect held. A relaxation stops, often at its first step in the second functional, once it is predicted to gain under 4 meV more in the first or 8 meV in the second, and that gain is counted. One that runs out of steps may have up to 50 meV left. The size correction (after Kumagai and Oba) uses a static permittivity of 12.8 to 13.1 by axis.", "Only the nearest neighbours are listed, so longer bonds may be left out.", "A shallow level's depth isn't the hybrid's own, since the model takes its mass and permittivity from the study in r²SCAN."], "caution": "Some of these results are doubtful; see the notes after them.", "values": {"host_band_gap_eV": 1.36, "stable_charges": [0, -1], "transition_levels": [{"charges": "0/-1", "above_valence_band_eV": 0.03, "below_conduction_band_eV": 1.33, "kind": "shallow acceptor"}]}, "structure": {"cell": {"a": 12.473, "b": 5.562, "c": 5.561, "beta": 116.28}, "sites": [["Be", "4c", 0.1214, 0, 0.3804], ["Sn", "4c", 0.1241, 0.4876, 0.87], ["As", "2a", 0, 0.7955, 0], ["As", "4c", 0.2499, 0.7439, 0.6952], ["P", "2b", 0, 0.1954, 0.5]], "relaxed_in": "r²SCAN", "starting_structure": "a calculated one from the Open Quantum Materials Database"}, "ground_state": {"method": "r²SCAN", "program": "our DFT code", "energy_above_hull_meV_per_atom": 3, "magnetic_order": "none"}, "notes_on_the_results": {"notes": ["VASP then ran HSE06 on two of the defect's structures and on the perfect cell, with the atoms held. Those are the states that were stable in r²SCAN or might become so, and the hybrid hasn't tested any other charge. The valence-band top is the perfect cell's highest level, moved by r²SCAN's step from its k-point to the true top, and the gap of 1.4 eV is HSE06's by our DFT code. These values leave out spin–orbit coupling, which narrows the ground state's gap by 0.09 eV.", "As the Fermi level rises through the gap, the defect's charge goes from 0 to −1. (0/−1) is shallow: no deeper state of its hole was found, and a hydrogen-like model with a calculated band mass of 0.34 free-electron masses binds it by roughly 0.028 eV. No positive state was found to be stable in the gap.", "Counting from the valence-band top, the study from r²SCAN's energies, in the same gap, has (0/−1) shallow, about 0.028 eV from the valence-band top by a hydrogen-like model.", "At a charge of −1, it has 1 P at 2.39 Å and 3 As at 2.47 Å, where Sn had 1 P at 2.54 Å and 3 As at 2.61 Å.", "In HSE06 some of the charge is in a band at a charge of 0, so that state is left out.", "These further numbers aren't settled. A state at a charge of 0 isn't counted, since some of the charge is in a band. If it is counted, then by HSE06's own states, at 0 and −1, (0/−1) lies 0.01 eV inside the valence band. The energy of so spread a hole depends on the cell. At its one k-point, the perfect crystal's highest filled level lies 0.36 eV below the valence-band top, and the hole gains up to 0.13 eV by exchange with itself.", "The remaining notes are on the crystal's structure and ground state.", "At its size, the gap in r²SCAN is typically 20 to 40% too narrow, by our tests, and can be under half the real one."], "on_the_method": {"known_error": "Only two deep acceptors' levels were checked, which were 0.06 and 0.13 eV deeper than measured."}}, "run_times": {"this_property": ["Our DFT code, r²SCAN single point (8 atoms, 48 k-points): 5 s on 4 vCPUs (AMD EPYC 9R45).", "Our DFT code, HSE06 single point with band energies (8 atoms, 5×5×5 k-mesh, bands at 3 k-points): 2.9 min on 16 vCPUs (AMD EPYC).", "Our DFT code, r²SCAN single point with band energies (8 atoms, 135 k-points, bands at 4 k-points): 10 s on 4 vCPUs (Intel Xeon 6975P-C).", "Our DFT code, r²SCAN DFPT Γ-point phonons, permittivity and Born charges with their ground state (8 atoms, 128 k-points, 432-point k-mesh for the density and further k-points of its own for the field's response): 55 s on 16 vCPUs (AMD EPYC).", "pydefect, finite-size charge corrections, 9 runs: 2 to 3 s each on 4 vCPUs (AMD EPYC), summing to 20 s.", "Its runs, timed or not, include those on the perfect crystal, and the semilocal search for the defect's structures."]}}